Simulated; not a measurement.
{"material": "amorphous Ga₃₀As₅S₆₅", "family": "infrared chalcogenide glasses", "design": {"base": "S", "second": "As", "second_percent": 5, "third": "Ga", "third_percent": 30, "fourth": null, "fourth_percent": 0}, "nominal_atomic_percent": {"As": 5.0, "Ga": 30.0, "S": 65.0}, "method": "One cell of this glass. A learned potential (a NEP) made a melt of about 100 atoms at 1400 K. The DFT code then cooled it on r²SCAN+rVV10's own forces, from 1200 to 300 K at 14 K/ps under 0.3 GPa, at Γ, with large-core PAW datasets, a cutoff of 300 eV, a smearing of 0.15 eV, steps of 7 fs and a loose convergence of the electrons. It then relaxed the atoms and the volume at 0 K, with its usual datasets. One cell's values scatter about the glass's. The load was chosen to bring six trial glasses near their measured densities when a learned potential cooled them. So fast a quench leaves more disorder than a real glass has, and the composition may really crystallise or unmix. The DFT code calculated the cells in r²SCAN+rVV10 at Γ, without spin. A cell counts as relaxed if no force is over 0.15 eV/Å. A learned potential proposes how the ions follow a strain or a field, and directions in which it slides are pinned. That can leave one cell's modulus a fifth too high. The moduli are Voigt's averages, an upper bound. Neighbours are counted within 0.4 Å of the sum of their covalent radii but not across four-membered rings, and their means are over the atoms. The mean bond length averages each kind of bond's median. The formation energy is from the elements' crystals, in the same build and at the same cutoff but on their own k-meshes, with no correction. The electrons' responses are plain r²SCAN's. ε∞ and the Born charges are by perturbation theory, on a shifted 2×2×2 mesh. The spectrum is the DFT code's, of independent electrons on a 2×2×2 mesh, with the empty bands raised by HSE06's shift. Tauc's line is fitted where α is 100,000 to 400,000 per cm. The index is at 1550 nm, from that spectrum alone. The index leaves out the defects' absorption, below the Tauc gap or under 0.25 eV in r²SCAN. From that cut up to the foot of the range of Tauc's fit, or to 0.2 eV above the cut if that is higher, ε₂ is capped by a curve of Tauc's form, (1 − cut/E)², which is scaled to meet the spectrum there, so that ε₂ falls to zero with no step. That shape is a choice. The cut, and the share of ε₂ that the cap keeps, are the whole glass's. A nearly gapless cell's index can be a fifth from the others'.", "check_against_measurements": "None of these values has been checked against measurements.", "atoms_in_the_cell": {"As": 5, "Ga": 31, "S": 67}, "density_g_per_cm3": 2.903, "youngs_modulus_gpa": null, "mean_coordination": 2.951, "mean_bond_length_angstrom": 2.275, "formation_energy_ev_per_atom": -0.511, "static_dielectric_constant": 7.424, "refractive_index": 2.111, "tauc_gap_ev": 2.515, "bulk_modulus_gpa": null, "shear_modulus_gpa": null, "electronic_dielectric_constant": 4.736, "hse06_gap_between_levels_at_gamma_ev": 2.446, "failures": [], "structure_relaxed_by_dft": {"cubic_cell_side_angstrom": 13.889, "positions_angstrom": {"As": [[3.779, 6.168, 4.566], [11.88, 7.598, 1.402], [8.432, 8.884, 2.269], [5.128, 0.244, 5.318], [9.858, 13.405, 12.793]], "Ga": [[1.927, 4.297, 8.487], [1.981, 5.433, 1.86], [5.175, 9.78, 13.219], [10.902, 9.986, 4.029], [4.074, 6.844, 13.52], [6.982, 5.047, 8.173], [0.471, 10.676, 4.663], [2.992, 8.654, 2.301], [10.023, 4.666, 1.604], [4.727, 5.047, 10.789], [9.809, 11.235, 9.882], [1.493, 13.507, 9.957], [7.265, 6.287, 11.41], [0.794, 5.197, 11.859], [13.795, 0.377, 6.57], [2.301, 12.592, 7.115], [11.191, 2.268, 4.337], [5.173, 12.686, 1.25], [13.508, 3.352, 1.612], [9.455, 7.371, 8.984], [3.19, 0.545, 13.22], [9.974, 4.306, 7.649], [0.6, 4.039, 5.112], [12.77, 5.986, 9.259], [1.057, 7.112, 6.375], [7.651, 2.496, 6.47], [2.877, 2.49, 11.055], [4.534, 10.952, 4.503], [12.011, 9.526, 7.39], [13.035, 12.259, 9.154], [9.062, 1.092, 2.123]], "S": [[10.336, 7.751, 3.167], [2.939, 6.235, 11.61], [5.794, 4.034, 6.444], [2.976, 12.905, 0.828], [4.993, 11.099, 11.389], [5.092, 9.761, 9.813], [1.11, 6.422, 8.606], [2.388, 3.697, 6.391], [12.138, 13.031, 7.28], [8.744, 0.925, 11.375], [5.037, 7.801, 3.262], [4.152, 5.459, 1.352], [9.155, 10.883, 2.911], [11.777, 4.074, 2.996], [5.804, 9.111, 4.67], [8.156, 3.132, 8.685], [1.347, 7.318, 2.914], [4.016, 3.476, 9.331], [9.149, 13.012, 8.7], [3.07, 8.907, 0.032], [3.436, 0.238, 10.944], [7.114, 0.323, 6.308], [6.009, 10.622, 1.218], [13.399, 5.961, 5.285], [6.149, 7.695, 12.993], [9.528, 3.409, 5.536], [9.11, 8.772, 0.103], [7.731, 13.604, 10.092], [0.373, 5.066, 0.251], [8.37, 9.357, 9.643], [0.829, 3.315, 10.431], [4.509, 12.177, 6.558], [10.308, 10.167, 6.168], [6.469, 0.284, 0.11], [1.786, 0.813, 7.934], [11.933, 10.324, 9.605], [9.431, 6.386, 10.979], [8.048, 5.215, 2.51], [5.76, 12.705, 3.611], [6.973, 3.601, 1.829], [12.865, 1.483, 0.542], [9.279, 11.421, 12.07], [1.182, 12.872, 5.157], [9.544, 2.714, 0.413], [11.041, 9.372, 0.232], [7.29, 2.054, 3.18], [3.243, 2.715, 13.266], [10.916, 6.04, 0.135], [8.228, 13.28, 0.74], [11.435, 2.419, 13.313], [5.891, 6.55, 9.441], [3.297, 7.515, 6.239], [10.688, 0.333, 3.42], [13.027, 2.31, 5.694], [11.848, 3.986, 8.747], [12.852, 10.577, 3.089], [2.575, 10.597, 3.432], [13.413, 13.589, 10.92], [11.513, 7.362, 7.941], [6.341, 4.378, 12.156], [6.693, 10.201, 8.658], [13.004, 6.54, 11.392], [5.971, 5.489, 4.99], [1.455, 3.444, 3.015], [1.503, 11.442, 8.911], [8.648, 6.238, 7.172], [0.307, 9.398, 6.581]]}}, "notes_on_the_results": {"why_null": "Values of youngs_modulus_gpa, bulk_modulus_gpa and shear_modulus_gpa that aren't known to be sound are left out."}, "run_times": ["melt and quench on a learned NEP in LAMMPS, and an anneal on PET-MAD-S 1.6, of which only 4 hot melts are used here, 6 runs (97 to 103 atoms): 1,010 to 1,397 s each on 4 vCPUs (AMD EPYC).", "r²SCAN+rVV10 dynamics in the DFT code, for one of a quench's four stages, 16 runs (97 to 103 atoms): 270 to 423 s each on one H100.", "r²SCAN+rVV10 relaxation, 4 runs (97 to 103 atoms): 37 to 59 s each on 8 vCPUs (AMD EPYC).", "r²SCAN optical spectrum and HSE06 levels in the DFT code, 4 runs (97 to 103 atoms): 55 to 203 s each on 16 vCPUs (AMD EPYC, Intel Xeon).", "r²SCAN+rVV10 elastic constants in the DFT code, with the ions' moves proposed by the learned potential PET-MAD-S 1.6, 4 runs (97 to 103 atoms): 141 to 182 s each on 16 vCPUs (AMD EPYC).", "r²SCAN response to a field in the DFT code, 4 runs (97 to 103 atoms): 15 to 16 s each on one H100.", "r²SCAN+rVV10 force constants in the DFT code, along moves proposed by the learned potential PET-MAD-S 1.6, 4 runs (97 to 103 atoms): 113 to 383 s each on 16 vCPUs (AMD EPYC, Intel Xeon)."]}